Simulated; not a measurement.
{"formula": "CaV2O(PO4)2", "space_group": "Pnma", "property": "electronic permittivity and Born charges", "method": {"name": "HSE06 perturbation theory, with the ions held, on the structure from r²SCAN+U (U = 1 eV on V), in its magnetic order", "program": "dft", "known_error": "In our tests of HSE06 on 15 magnetic insulators, beside four in which it gave no value or didn't finish, the electronic permittivity was typically 6% from the measured one, and no crystal's mean error was much over 10%, except in two compounds of Eu, whose values were 20 and 51% too high."}, "notes": ["The indices and the reflectance, at normal incidence, hold well below the gap and above the vibrations, and the polarisability is by Clausius and Mossotti's relation. A single permittivity is a mean over directions, and the single index and the reflectance follow from the mean electronic permittivity. The principal indices are listed lowest first, and the birefringence is their spread.", "Tensors have x along a and y in the plane of a and b, and a Born tensor is that of the atom at its site's listed position, with a row for each direction of the field. An element's sites are numbered in the structure's order.", "The structure's stability wasn't tested in HSE06.", "The remaining notes are on the crystal's structure and ground state.", "In our tests on oxides, the gap in r²SCAN with a U missed measured ones by 0.5 eV on average, and was about as often too wide as too narrow.", "r²SCAN+U can choose the wrong magnetic order, or give one to a crystal that really has none."], "caution": "Some of these results are doubtful; see the notes after them.", "structure": {"cell": {"a": 14.141, "b": 6.485, "c": 7.335}, "sites": [["Ca", "4c", 0.2192, 0.25, 0.1137], ["V", "4a", 0, 0, 0], ["V", "4c", 0.1189, 0.25, 0.6494], ["P", "4c", 0.3095, 0.25, 0.6143], ["P", "4c", 0.4314, 0.25, 0.1391], ["O", "4c", 0.0074, 0.25, 0.505], ["O", "4c", 0.0567, 0.25, 0.8775], ["O", "4c", 0.2357, 0.25, 0.4596], ["O", "4c", 0.2486, 0.25, 0.7883], ["O", "4c", 0.4816, 0.25, 0.3271], ["O", "8d", 0.1281, 0.5549, 0.1092], ["O", "8d", 0.1347, 0.5636, 0.6294]], "relaxed_in": "r²SCAN+U (U = 1 eV on V)", "starting_structure": "a measured one from the Crystallography Open Database"}, "values": {"electronic_permittivity": 3.21, "refractive_index": 1.79, "principal_refractive_indices": [1.75, 1.808, 1.815], "birefringence": 0.066, "reflectance_below_the_gap": 0.08, "electronic_polarisability_Å3_per_formula_unit": 17.0, "electronic_permittivity_tensor": [[3.3, 0, 0], [0, 3.27, 0], [0, 0, 3.06]], "born_charges_e": [{"site": "Ca", "mean": 2.53, "tensor": [[2.68, 0, 0.18], [0, 2.44, 0], [0.25, 0, 2.48]]}, {"site": "V1", "mean": 3.62, "tensor": [[3.69, 0.18, 0.28], [-0.01, 4.48, -0.69], [-0.03, -0.58, 2.7]]}, {"site": "V2", "mean": 3.56, "tensor": [[3.91, 0, -0.24], [0, 3.27, 0], [0, 0, 3.51]]}, {"site": "P1", "mean": 3.62, "tensor": [[4.53, 0, -0.22], [0, 3.63, 0], [-0.58, 0, 2.69]]}, {"site": "P2", "mean": 3.94, "tensor": [[3.76, 0, -0.33], [0, 3.66, 0], [-0.55, 0, 4.4]]}, {"site": "O1", "mean": -1.94, "tensor": [[-2.43, 0, -1.18], [0, -0.93, 0], [-1.77, 0, -2.45]]}, {"site": "O2", "mean": -2.37, "tensor": [[-1.72, 0, 0.77], [0, -2.91, 0], [0.92, 0, -2.46]]}, {"site": "O3", "mean": -1.81, "tensor": [[-2.3, 0, -0.05], [0, -1.18, 0], [0.13, 0, -1.94]]}, {"site": "O4", "mean": -1.77, "tensor": [[-2.35, 0, 0.35], [0, -0.94, 0], [0.46, 0, -2.04]]}, {"site": "O5", "mean": -1.89, "tensor": [[-1.23, 0, -0.46], [0, -1.81, 0], [-0.61, 0, -2.62]]}, {"site": "O6", "mean": -1.9, "tensor": [[-2.58, -0.73, -0.42], [-0.66, -2.11, -0.19], [-0.48, -0.21, -1.02]]}, {"site": "O7", "mean": -1.85, "tensor": [[-1.7, 0.32, 0.05], [0.42, -2.75, 0], [0.03, 0.08, -1.11]]}]}, "ground_state": {"method": "r²SCAN+U", "program": "dft", "energy_above_hull_meV_per_atom": 0, "magnetic_order": "ferromagnetic", "kind_of_order_is_decided_in_this_method": false}, "notes_on_the_results": {"notes": ["Where the gap without exact exchange is narrow or closed, as it is here, HSE06's electronic permittivity can be far off.", "The remaining notes are on the crystal's structure and ground state.", "The magnetic order is undecided, since the lowest states are too close to rank with confidence."]}, "run_times": {"this_property": ["HSE06 single point (56 atoms, 18 k-points, spin-polarised): 29 min on 16 vCPUs (AMD EPYC).", "HSE06 DFPT permittivity and Born charges with their ground state (56 atoms, 18 k-points, further k-points of its own for the field's response, spin-polarised): 34 min on 32 vCPUs (Intel Xeon).", "Together these used 26 vCPU-hours."]}}